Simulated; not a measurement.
{"formula": "Ba2Ag4GeSb3", "space_group": "P-4m2", "property": "Mössbauer parameters", "of": {"nucleus": "121Sb"}, "method": {"name": "r²SCAN+rVV10", "program": "dft", "known_error": "In our tests its isomer shifts missed 16 measured ones by 0.5 mm/s on average, and its quadrupole couplings missed 83 measured ones of various elements, three of them Sb's, by 10% in the median."}, "notes": ["The parameters are for atoms at rest. Velocities are for the γ ray of 37.13 keV. The coupling is eQVzz, for the ground level's tabulated quadrupole moment Q of −543 mb (Stone, IAEA, INDC(NDS)-0833, 2021). A site's number counts its element's sites in the structure's order.", "The isomer shift is against InSb, from the density at the nucleus by a straight line that is fitted to the measured shifts of 16 sites. In our tests that line put InSb itself at +0.47 mm/s, and not at zero. How well it ranks similar crystals hasn't been tested.", "Spin–orbit coupling is left out, which can move the gradients at and beside Sb. In our tests it moved some heavy elements' by next to nothing, and Bi's in Bi₂Se₃ by over half."], "caution": "Some of these results are doubtful; see the notes after them.", "values": {"sites": {"Sb1": {"isomer_shift_mm_per_s": -0.43, "quadrupole_coupling_mm_per_s": 9.45, "Vzz_1e21_V_per_m2": -21.6, "asymmetry": 0, "Vzz_axis": "along c"}, "Sb2": {"isomer_shift_mm_per_s": 1.07, "quadrupole_coupling_mm_per_s": -2.2, "Vzz_1e21_V_per_m2": 5.02, "asymmetry": 0.33, "Vzz_axis": "along c (towards a neighbouring Ag)"}}, "mean_isomer_shift_mm_per_s": 0.57}, "structure": {"cell": {"a": 4.724, "c": 11.56}, "sites": [["Ba", "2g", 0, 0.5, 0.2473], ["Ag", "1a", 0, 0, 0], ["Ag", "1b", 0.5, 0.5, 0], ["Ag", "2g", 0, 0.5, 0.6267], ["Ge", "1c", 0.5, 0.5, 0.5], ["Sb", "1d", 0, 0, 0.5], ["Sb", "2g", 0, 0.5, 0.8647]], "relaxed_in": "r²SCAN+rVV10", "starting_structure": "a calculated one from the Alexandria database"}, "ground_state": {"method": "r²SCAN+rVV10", "program": "dft", "energy_above_hull_meV_per_atom": 47, "magnetic_order": "none"}, "notes_on_the_results": {"notes": ["At Sb2, a coarser mesh of k-points changes the quadrupole coupling by 0.13 mm/s.", "By Löwdin's projections, Sb1's valence shell holds 1.67 s and 3.62 p electrons, of which the p orbital along the axis of Vzz holds 1.37 electrons, and the two across it 1.13 each on average; Sb2's valence shell holds 1.60 s and 3.98 p electrons, of which the p orbital along the axis of Vzz holds 1.32 electrons, and the two across it 1.33 each on average. These counts move charge from anions to cations, so they compare only between sites with like neighbours, and to about 0.03 electron. In our tests such counts followed large changes of a gradient, but not always those of about 10%. In a few test crystals an s electron was worth about −19 mm/s of shift, and a p electron +1."]}, "run_times": {"this_property": ["r²SCAN+rVV10 single point with electric field gradients, 2 runs (10 atoms): 20 s (726 k-points) and 26 s (1,440 k-points) on 16 vCPUs (AMD EPYC).", "r²SCAN+rVV10 single point (10 atoms, 384 k-points): 90 s on 4 vCPUs (AMD EPYC).", "Together these used 18 vCPU-minutes."]}}